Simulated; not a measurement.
{"material": "monolayer InSe on Rh(110)", "family": "contacts to monolayer semiconductors", "design": {"channel": "InSe", "contact": "Rh", "face": "(110)"}, "system": "monolayer InSe on Rh(110)", "channel": "InSe", "contact": "Rh", "contact_structure": "fcc", "contact_face": "(110)", "method": "One unstrained sheet on a slab of the contact, relaxed in r²SCAN+rVV10 by our DFT code, with 0.1 eV of Gaussian smearing, from a structure that the learned potential PET-MAD had chosen and relaxed. The Fermi level and the electrostatic potential are from r²SCAN+rVV10 single points in our DFT code. The work of separation is from r²SCAN+rVV10 single points on the whole and its two parts, in our DFT code. The free sheet's HSE06 band edges, from our DFT code, with corrections for spin–orbit coupling and the k-mesh from r²SCAN+rVV10 in VASP 6.6.1 (our patched build), are placed by the electrostatic potential at the sheet's innermost atoms. The values are the cells' weighted mean. The sheet can shift the work function even of this contact's underside, so that is taken from a single point on each bare slab, with the contact's atoms left in place, in r²SCAN+rVV10 in our DFT code. The change in the vacuum level is counted from that bare underside too, so it includes any change that the sheet makes by moving the contact's top atoms.", "check_against_measurements": {"summary": "Against published spectra of 18 monolayers on clean conductors (such as those of Bruix et al.), hole barriers were 0.20 eV off (root mean square, and 0.64 at worst), and the change from one channel to another 0.13 eV off, while three monolayer transistors' electron barriers (Xing et al. and Liu et al.) were 0.16 to 0.63 eV under the calculated ones. The change from one contact to another is much less sure: in those spectra it was 0.23 eV off, no better than predicting no change (0.20), and in devices, mostly of thicker flakes that were calculated as one sheet, it was 0.34 eV off against 0.42, a gain that rests on one laboratory's series, with only 5 of 14 large calculated changes measured at half their size or more. One more measured contact gave no result, as its relaxation didn't settle. A later comparison, with one spectrum each of MoSSe, WSSe, PtTe₂, phosphorene, arsenene and PbI₂ (such as that of Sakano et al.), was worse: their hole barriers were 0.38 eV off (0.73 for phosphorene), and a change of channel 0.41 eV, against 0.73 for predicting none. Beyond those, only the dichalcogenides of Mo and W, PtSe₂, InSe and GaSe were compared. The other properties, the metallic compounds and most of the other contacts weren't.", "properties": {"electron barrier": {"bar": "missed, with an error of 0.23 eV in a change of contact in spectra, against 0.20 for predicting no change, though it met the bar in devices and, over all the spectra, for a change of channel", "least_change_taken_as_resolved": "0.45 eV"}, "hole barrier": {"bar": "missed, with an error of 0.23 eV in a change of contact in spectra, against 0.20 for predicting no change, though it met the bar in devices and, over all the spectra, for a change of channel", "least_change_taken_as_resolved": "0.45 eV"}}, "failed": {"a barrier's change between two contacts, against spectra": "an error in a change of 0.23 eV, against a bar of 0.40 and 0.20 for predicting no change, though it beat that against devices"}}, "limits": "This is an ideal, clean and static contact to an undoped sheet, unlike a metal that is evaporated straight onto one. The free sheet's edges are moved rigidly, which leaves out the contact's screening of the gap and the mixing of their states. Barriers read from transistors can be far lower. Only pure Fe, Co and Ni have spin, and no charge density wave is looked for, though a contact's free top layer can relax into one. A thin slab's work function and the change in its vacuum level swing with its thickness, and the sheet can settle differently on each slab. Here the two slabs' changes are 0.18 eV apart (3.9% of the work function).", "caution": "Some of these results are doubtful; see the notes after them.", "definitions": "The electron barrier is the sheet's conduction edge less the Fermi level, and the hole barrier the Fermi level less its valence edge. The spacing is between the two facing planes of atoms. The work of separation parts the two without letting either relax.", "free_sheet": {"structure": "GaSe type", "lattice_A": [4.007, 4.007], "ionisation_energy_eV": 6.473, "electron_affinity_eV": 4.061}, "values": {"electron_barrier_eV": 0.783, "hole_barrier_eV": 1.629, "work_function_of_slab_underside_eV": 4.639, "vacuum_level_change_on_adding_sheet_eV": 0.333, "rigid_work_of_separation_J_per_m2": 2.026, "spacing_between_outer_planes_A": 2.01}, "cells": [{"contact_thickness": "6 planes", "contact_strains": [0.0311, -0.033], "area_A2": 111.25, "weight": 0.5, "values": {"electron_barrier_eV": 0.771, "hole_barrier_eV": 1.641, "work_function_of_slab_underside_eV": 4.538, "vacuum_level_change_on_adding_sheet_eV": 0.424, "rigid_work_of_separation_J_per_m2": 2.033, "spacing_between_outer_planes_A": 2.03}, "largest_force_eV_per_A": 0.022, "structure_from_learned_potential": {"cell_A": [[8.014, 0.0, 0.0], [0.0, 13.881, 0.0], [0.0, 0.0, 28.229]], "symbols": ["In", "In", "Se", "Se", "In", "In", "Se", "Se", "In", "In", "Se", "Se", "In", "In", "Se", "Se", "In", "In", "Se", "Se", "In", "In", "Se", "Se", "In", "In", "Se", "Se", "In", "In", "Se", "Se", "Rh", "Rh", "Rh", "Rh", "Rh", "Rh", "Rh", "Rh", "Rh", "Rh", "Rh", "Rh", "Rh", "Rh", "Rh", "Rh", "Rh", "Rh", "Rh", "Rh", "Rh", "Rh", "Rh", "Rh", "Rh", "Rh", "Rh", "Rh", "Rh", "Rh", "Rh", "Rh", "Rh", "Rh", "Rh", "Rh", "Rh", "Rh", "Rh", "Rh", "Rh", "Rh", "Rh", "Rh", "Rh", "Rh", "Rh", "Rh", "Rh", "Rh", "Rh", "Rh", "Rh", "Rh", "Rh", "Rh", "Rh", "Rh", "Rh", "Rh", "Rh", "Rh", "Rh", "Rh", "Rh", "Rh"], "positions_A": [[5.045, 5.028, 19.92], [5.111, 4.959, 17.117], [5.066, 7.386, 21.1], [5.133, 7.298, 15.846], [9.019, 5.056, 19.93], [9.036, 5.08, 17.115], [9.078, 7.399, 21.144], [9.208, 7.345, 15.637], [7.085, 8.522, 19.807], [7.189, 8.551, 16.984], [7.042, 10.842, 21.059], [6.962, 10.708, 15.382], [5.052, 12.009, 19.759], [5.062, 11.946, 16.9], [5.009, 14.275, 21.141], [4.93, 14.307, 15.565], [11.068, 8.531, 19.809], [11.129, 8.614, 16.992], [11.066, 10.855, 21.06], [11.13, 10.796, 15.398], [9.05, 11.965, 19.746], [9.037, 11.745, 16.903], [8.994, 14.26, 21.091], [8.899, 14.184, 15.801], [6.99, 15.487, 19.88], [6.904, 15.422, 17.051], [7.035, 17.765, 21.229], [7.106, 17.766, 15.673], [11.018, 15.434, 19.88], [10.985, 15.292, 17.077], [11.036, 17.747, 21.169], [11.042, 17.697, 15.921], [7.302, 2.523, 13.52], [3.667, 1.272, 13.528], [0.043, 0.022, 13.524], [6.563, 5.059, 13.514], [2.917, 3.788, 13.511], [5.79, 7.549, 13.513], [2.174, 6.299, 13.523], [5.141, 10.109, 13.579], [1.448, 8.824, 13.522], [4.365, 12.629, 13.544], [0.662, 11.33, 13.606], [1.476, 1.897, 12.237], [5.841, 0.631, 12.226], [2.183, 13.239, 12.23], [0.731, 4.414, 12.23], [5.105, 3.156, 12.236], [-0.009, 6.937, 12.23], [4.361, 5.674, 12.238], [7.268, 9.449, 12.226], [3.642, 8.208, 12.235], [6.571, 12.002, 12.232], [2.907, 10.725, 12.232], [3.643, 1.262, 10.936], [0.0, 13.881, 10.936], [4.371, 12.619, 10.936], [2.914, 3.786, 10.936], [7.286, 2.524, 10.936], [2.186, 6.31, 10.936], [6.557, 5.048, 10.936], [1.457, 8.833, 10.936], [5.829, 7.572, 10.936], [0.729, 11.357, 10.936], [5.1, 10.095, 10.936], [5.829, 0.631, 9.553], [2.186, 13.25, 9.553], [6.557, 11.988, 9.553], [5.1, 3.155, 9.553], [1.457, 1.893, 9.553], [4.371, 5.679, 9.553], [0.729, 4.417, 9.553], [3.643, 8.202, 9.553], [0.0, 6.941, 9.553], [2.914, 10.726, 9.553], [7.286, 9.464, 9.553], [0.0, 0.0, 8.196], [4.371, 12.619, 8.196], [0.729, 11.357, 8.196], [7.286, 2.524, 8.196], [3.643, 1.262, 8.196], [6.557, 5.048, 8.196], [2.914, 3.786, 8.196], [5.829, 7.572, 8.196], [2.186, 6.31, 8.196], [5.1, 10.095, 8.196], [1.457, 8.833, 8.196], [2.186, 13.25, 7.0], [6.557, 11.988, 7.0], [2.914, 10.726, 7.0], [1.457, 1.893, 7.0], [5.829, 0.631, 7.0], [0.729, 4.417, 7.0], [5.1, 3.155, 7.0], [0.0, 6.941, 7.0], [4.371, 5.679, 7.0], [7.286, 9.464, 7.0], [3.643, 8.202, 7.0]]}, "structure_after_dft": {"cell_A": [[8.014, 0.0, 0.0], [0.0, 13.881, 0.0], [0.0, 0.0, 28.229]], "symbols": ["In", "In", "Se", "Se", "In", "In", "Se", "Se", "In", "In", "Se", "Se", "In", "In", "Se", "Se", "In", "In", "Se", "Se", "In", "In", "Se", "Se", "In", "In", "Se", "Se", "In", "In", "Se", "Se", "Rh", "Rh", "Rh", "Rh", "Rh", "Rh", "Rh", "Rh", "Rh", "Rh", "Rh", "Rh", "Rh", "Rh", "Rh", "Rh", "Rh", "Rh", "Rh", "Rh", "Rh", "Rh", "Rh", "Rh", "Rh", "Rh", "Rh", "Rh", "Rh", "Rh", "Rh", "Rh", "Rh", "Rh", "Rh", "Rh", "Rh", "Rh", "Rh", "Rh", "Rh", "Rh", "Rh", "Rh", "Rh", "Rh", "Rh", "Rh", "Rh", "Rh", "Rh", "Rh", "Rh", "Rh", "Rh", "Rh", "Rh", "Rh", "Rh", "Rh", "Rh", "Rh", "Rh", "Rh", "Rh", "Rh"], "positions_A": [[5.139, 5.189, 19.815], [5.14, 5.07, 17.032], [5.224, 7.477, 21.082], [5.419, 7.442, 15.911], [9.122, 5.243, 19.778], [9.132, 5.203, 16.964], [9.2, 7.496, 21.107], [9.637, 7.551, 15.718], [7.215, 8.692, 19.81], [7.547, 8.779, 16.99], [7.256, 10.937, 21.195], [6.846, 10.741, 15.221], [5.307, 12.158, 19.891], [5.051, 11.694, 17.098], [5.081, 14.493, 21.146], [4.752, 14.101, 15.639], [11.213, 8.675, 19.848], [11.56, 9.112, 17.084], [11.278, 10.989, 21.147], [10.903, 10.769, 14.641], [9.245, 12.136, 19.853], [9.227, 11.431, 17.068], [9.027, 14.47, 21.137], [8.8, 13.942, 15.88], [7.052, 15.572, 19.768], [6.811, 15.325, 16.938], [7.152, 17.892, 21.022], [7.152, 17.791, 15.659], [11.052, 15.516, 19.844], [10.817, 15.234, 17.061], [11.114, 17.891, 20.992], [11.104, 17.658, 15.903], [7.295, 2.529, 13.539], [3.686, 1.286, 13.535], [0.063, 0.041, 13.531], [6.557, 5.035, 13.517], [2.925, 3.789, 13.5], [5.786, 7.526, 13.518], [2.154, 6.282, 13.546], [5.138, 10.075, 13.563], [1.449, 8.797, 13.546], [4.374, 12.642, 13.571], [0.647, 11.358, 13.592], [1.468, 1.895, 12.263], [5.837, 0.632, 12.249], [2.187, 13.271, 12.246], [0.727, 4.419, 12.244], [5.106, 3.154, 12.253], [0.0, 6.946, 12.255], [4.366, 5.676, 12.259], [7.278, 9.46, 12.236], [3.642, 8.18, 12.241], [6.559, 11.992, 12.238], [2.91, 10.722, 12.191], [3.643, 1.262, 10.943], [0.0, 13.881, 10.943], [4.371, 12.619, 10.943], [2.914, 3.786, 10.943], [7.286, 2.524, 10.943], [2.186, 6.31, 10.943], [6.557, 5.048, 10.943], [1.457, 8.833, 10.943], [5.829, 7.572, 10.943], [0.729, 11.357, 10.943], [5.1, 10.095, 10.943], [5.829, 0.631, 9.573], [2.186, 13.25, 9.573], [6.557, 11.988, 9.573], [5.1, 3.155, 9.573], [1.457, 1.893, 9.573], [4.371, 5.679, 9.573], [0.729, 4.417, 9.573], [3.643, 8.202, 9.573], [0.0, 6.941, 9.573], [2.914, 10.726, 9.573], [7.286, 9.464, 9.573], [0.0, 0.0, 8.223], [4.371, 12.619, 8.223], [0.729, 11.357, 8.223], [7.286, 2.524, 8.223], [3.643, 1.262, 8.223], [6.557, 5.048, 8.223], [2.914, 3.786, 8.223], [5.829, 7.572, 8.223], [2.186, 6.31, 8.223], [5.1, 10.095, 8.223], [1.457, 8.833, 8.223], [2.186, 13.25, 7.03], [6.557, 11.988, 7.03], [2.914, 10.726, 7.03], [1.457, 1.893, 7.03], [5.829, 0.631, 7.03], [0.729, 4.417, 7.03], [5.1, 3.155, 7.03], [0.0, 6.941, 7.03], [4.371, 5.679, 7.03], [7.286, 9.464, 7.03], [3.643, 8.202, 7.03]]}}, {"contact_thickness": "7 planes", "contact_strains": [0.0311, -0.033], "area_A2": 111.25, "weight": 0.5, "values": {"electron_barrier_eV": 0.796, "hole_barrier_eV": 1.616, "work_function_of_slab_underside_eV": 4.74, "vacuum_level_change_on_adding_sheet_eV": 0.242, "rigid_work_of_separation_J_per_m2": 2.019, "spacing_between_outer_planes_A": 1.991}, "largest_force_eV_per_A": 0.041, "structure_from_learned_potential": {"cell_A": [[8.014, 0.0, 0.0], [0.0, 13.881, 0.0], [0.0, 0.0, 29.57]], "symbols": ["In", "In", "Se", "Se", "In", "In", "Se", "Se", "In", "In", "Se", "Se", "In", "In", "Se", "Se", "In", "In", "Se", "Se", "In", "In", "Se", "Se", "In", "In", "Se", "Se", "In", "In", "Se", "Se", "Rh", "Rh", "Rh", "Rh", "Rh", "Rh", "Rh", "Rh", "Rh", "Rh", "Rh", "Rh", "Rh", "Rh", "Rh", "Rh", "Rh", "Rh", "Rh", "Rh", "Rh", "Rh", "Rh", "Rh", "Rh", "Rh", "Rh", "Rh", "Rh", "Rh", "Rh", "Rh", "Rh", "Rh", "Rh", "Rh", "Rh", "Rh", "Rh", "Rh", "Rh", "Rh", "Rh", "Rh", "Rh", "Rh", "Rh", "Rh", "Rh", "Rh", "Rh", "Rh", "Rh", "Rh", "Rh", "Rh", "Rh", "Rh", "Rh", "Rh", "Rh", "Rh", "Rh", "Rh", "Rh", "Rh", "Rh", "Rh", "Rh", "Rh", "Rh", "Rh", "Rh", "Rh", "Rh", "Rh", "Rh"], "positions_A": [[6.541, -0.017, 21.274], [6.611, -0.078, 18.473], [6.556, 2.342, 22.452], [6.62, 2.261, 17.206], [10.51, 0.016, 21.273], [10.525, 0.054, 18.457], [10.565, 2.354, 22.498], [10.69, 2.32, 16.983], [8.575, 3.478, 21.158], [8.676, 3.531, 18.336], [8.54, 5.806, 22.39], [8.399, 5.655, 16.696], [6.542, 6.963, 21.096], [6.538, 6.922, 18.239], [6.51, 9.233, 22.474], [6.428, 9.275, 16.889], [12.555, 3.484, 21.16], [12.613, 3.585, 18.343], [12.55, 5.816, 22.392], [12.639, 5.748, 16.704], [10.543, 6.917, 21.047], [10.515, 6.687, 18.192], [10.488, 9.208, 22.41], [10.42, 9.148, 17.123], [8.487, 10.442, 21.201], [8.417, 10.375, 18.368], [8.533, 12.711, 22.57], [8.597, 12.736, 17.013], [12.517, 10.394, 21.221], [12.496, 10.266, 18.416], [12.525, 12.706, 22.514], [12.537, 12.674, 17.269], [7.252, 2.502, 14.871], [3.634, 1.249, 14.887], [0.008, 0.018, 14.874], [6.595, 5.056, 14.952], [2.91, 3.783, 14.882], [5.814, 7.578, 14.918], [2.129, 6.288, 14.998], [5.116, 10.109, 14.89], [1.495, 8.853, 14.881], [4.375, 12.623, 14.867], [0.745, 11.353, 14.884], [1.451, 1.891, 13.594], [5.819, 0.628, 13.601], [2.189, 13.249, 13.593], [0.712, 4.403, 13.588], [5.099, 3.162, 13.598], [0.017, 6.955, 13.6], [4.362, 5.678, 13.592], [7.298, 9.464, 13.586], [3.64, 8.191, 13.594], [6.565, 11.99, 13.6], [2.934, 10.732, 13.598], [3.643, 1.262, 12.255], [0.0, 13.881, 12.255], [4.371, 12.619, 12.255], [2.914, 3.786, 12.255], [7.286, 2.524, 12.255], [2.186, 6.31, 12.255], [6.557, 5.048, 12.255], [1.457, 8.833, 12.255], [5.829, 7.572, 12.255], [0.729, 11.357, 12.255], [5.1, 10.095, 12.255], [5.829, 0.631, 10.925], [2.186, 13.25, 10.925], [6.557, 11.988, 10.925], [5.1, 3.155, 10.925], [1.457, 1.893, 10.925], [4.371, 5.679, 10.925], [0.729, 4.417, 10.925], [3.643, 8.202, 10.925], [0.0, 6.941, 10.925], [2.914, 10.726, 10.925], [7.286, 9.464, 10.925], [0.0, 0.0, 9.573], [4.371, 12.619, 9.573], [0.729, 11.357, 9.573], [7.286, 2.524, 9.573], [3.643, 1.262, 9.573], [6.557, 5.048, 9.573], [2.914, 3.786, 9.573], [5.829, 7.572, 9.573], [2.186, 6.31, 9.573], [5.1, 10.095, 9.573], [1.457, 8.833, 9.573], [2.186, 13.25, 8.218], [6.557, 11.988, 8.218], [2.914, 10.726, 8.218], [1.457, 1.893, 8.218], [5.829, 0.631, 8.218], [0.729, 4.417, 8.218], [5.1, 3.155, 8.218], [0.0, 6.941, 8.218], [4.371, 5.679, 8.218], [7.286, 9.464, 8.218], [3.643, 8.202, 8.218], [4.371, 12.619, 7.0], [0.729, 11.357, 7.0], [5.1, 10.095, 7.0], [3.643, 1.262, 7.0], [0.0, 0.0, 7.0], [2.914, 3.786, 7.0], [7.286, 2.524, 7.0], [2.186, 6.31, 7.0], [6.557, 5.048, 7.0], [1.457, 8.833, 7.0], [5.829, 7.572, 7.0]]}, "structure_after_dft": {"cell_A": [[8.014, 0.0, 0.0], [0.0, 13.881, 0.0], [0.0, 0.0, 29.57]], "symbols": ["In", "In", "Se", "Se", "In", "In", "Se", "Se", "In", "In", "Se", "Se", "In", "In", "Se", "Se", "In", "In", "Se", "Se", "In", "In", "Se", "Se", "In", "In", "Se", "Se", "In", "In", "Se", "Se", "Rh", "Rh", "Rh", "Rh", "Rh", "Rh", "Rh", "Rh", "Rh", "Rh", "Rh", "Rh", "Rh", "Rh", "Rh", "Rh", "Rh", "Rh", "Rh", "Rh", "Rh", "Rh", "Rh", "Rh", "Rh", "Rh", "Rh", "Rh", "Rh", "Rh", "Rh", "Rh", "Rh", "Rh", "Rh", "Rh", "Rh", "Rh", "Rh", "Rh", "Rh", "Rh", "Rh", "Rh", "Rh", "Rh", "Rh", "Rh", "Rh", "Rh", "Rh", "Rh", "Rh", "Rh", "Rh", "Rh", "Rh", "Rh", "Rh", "Rh", "Rh", "Rh", "Rh", "Rh", "Rh", "Rh", "Rh", "Rh", "Rh", "Rh", "Rh", "Rh", "Rh", "Rh", "Rh", "Rh", "Rh"], "positions_A": [[6.585, 0.101, 21.157], [6.598, 0.031, 18.369], [6.659, 2.382, 22.442], [6.785, 2.409, 17.235], [10.57, 0.143, 21.138], [10.593, 0.152, 18.324], [10.626, 2.4, 22.467], [11.043, 2.492, 17.047], [8.645, 3.594, 21.16], [8.936, 3.671, 18.33], [8.678, 5.838, 22.548], [8.296, 5.676, 16.578], [6.732, 7.058, 21.239], [6.493, 6.639, 18.438], [6.545, 9.406, 22.466], [6.226, 9.033, 16.959], [12.644, 3.57, 21.209], [12.932, 4.087, 18.462], [12.692, 5.903, 22.484], [12.364, 5.686, 15.945], [10.651, 7.044, 21.196], [10.654, 6.356, 18.41], [10.474, 9.386, 22.457], [10.308, 8.868, 17.196], [8.508, 10.48, 21.063], [8.305, 10.268, 18.217], [8.591, 12.785, 22.355], [8.615, 12.76, 16.984], [12.51, 10.427, 21.176], [12.303, 10.187, 18.387], [12.569, 12.794, 22.342], [12.565, 12.612, 17.238], [7.256, 2.485, 14.871], [3.613, 1.238, 14.911], [0.004, 0.002, 14.877], [6.602, 5.026, 14.921], [2.916, 3.767, 14.906], [5.814, 7.576, 14.951], [2.096, 6.31, 14.989], [5.137, 10.119, 14.897], [1.496, 8.868, 14.886], [4.375, 12.62, 14.852], [0.725, 11.35, 14.916], [1.459, 1.898, 13.603], [5.82, 0.628, 13.614], [2.18, 13.253, 13.593], [0.726, 4.415, 13.587], [5.099, 3.13, 13.585], [0.003, 6.948, 13.59], [4.368, 5.683, 13.535], [7.293, 9.466, 13.603], [3.642, 8.227, 13.596], [6.566, 11.989, 13.602], [2.928, 10.73, 13.622], [3.643, 1.262, 12.253], [0.0, 13.881, 12.253], [4.371, 12.619, 12.253], [2.914, 3.786, 12.253], [7.286, 2.524, 12.253], [2.186, 6.31, 12.253], [6.557, 5.048, 12.253], [1.457, 8.833, 12.253], [5.829, 7.572, 12.253], [0.729, 11.357, 12.253], [5.1, 10.095, 12.253], [5.829, 0.631, 10.934], [2.186, 13.25, 10.934], [6.557, 11.988, 10.934], [5.1, 3.155, 10.934], [1.457, 1.893, 10.934], [4.371, 5.679, 10.934], [0.729, 4.417, 10.934], [3.643, 8.202, 10.934], [0.0, 6.941, 10.934], [2.914, 10.726, 10.934], [7.286, 9.464, 10.934], [0.0, 0.0, 9.588], [4.371, 12.619, 9.588], [0.729, 11.357, 9.588], [7.286, 2.524, 9.588], [3.643, 1.262, 9.588], [6.557, 5.048, 9.588], [2.914, 3.786, 9.588], [5.829, 7.572, 9.588], [2.186, 6.31, 9.588], [5.1, 10.095, 9.588], [1.457, 8.833, 9.588], [2.186, 13.25, 8.234], [6.557, 11.988, 8.234], [2.914, 10.726, 8.234], [1.457, 1.893, 8.234], [5.829, 0.631, 8.234], [0.729, 4.417, 8.234], [5.1, 3.155, 8.234], [0.0, 6.941, 8.234], [4.371, 5.679, 8.234], [7.286, 9.464, 8.234], [3.643, 8.202, 8.234], [4.371, 12.619, 7.028], [0.729, 11.357, 7.028], [5.1, 10.095, 7.028], [3.643, 1.262, 7.028], [0.0, 0.0, 7.028], [2.914, 3.786, 7.028], [7.286, 2.524, 7.028], [2.186, 6.31, 7.028], [6.557, 5.048, 7.028], [1.457, 8.833, 7.028], [5.829, 7.572, 7.028]]}}], "notes_on_the_results": {"notes": ["in the first cell, the atoms of the sheet's lowest plane lie from 1.10 to 2.37 Å over the contact's top plane, and the barriers are means over places that differ by up to 0.30 eV", "in the second cell, the atoms of the sheet's lowest plane lie from 1.04 to 2.33 Å over the contact's top plane, and the barriers are means over places that differ by up to 0.28 eV", "a bond in the sheet has changed by over 10%, so the barriers only say where the free sheet's edges would lie"]}, "run_times": ["starting structure from the learned potential PET-MAD, 2 runs (98 to 109 atoms): 74 to 113 s each on 16 vCPUs (AMD EPYC).", "r²SCAN+rVV10 relaxation in our DFT code, 2 runs (98 to 109 atoms): 1,670 to 2,332 s each on 60 vCPUs (AMD EPYC).", "r²SCAN+rVV10 single point in our DFT code, 2 runs (98 to 109 atoms): 451 to 460 s each on 60 vCPUs (AMD EPYC, Intel Xeon).", "r²SCAN+rVV10 single points on the whole and its two parts in our DFT code, 2 runs (98 to 109 atoms): 112 to 202 s each on 60 vCPUs (AMD EPYC).", "single point in r²SCAN+rVV10, in our DFT code, 2 runs (66 to 77 atoms): 136 to 222 s each on 16 vCPUs (Intel Xeon)."]}